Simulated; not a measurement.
{"formula": "Ba2CeScO6", "space_group": "I4/m", "property": "magnetic ground state among collinear orders", "method": {"name": "r²SCAN", "program": "dft", "known_error": "On oxides and halides that come out as metals without a U in our tests, it told rightly whether a magnet has a net moment or is an antiferromagnet in 25 of 44, and gave moments to 32 of 38 that have no magnetic order. Its competing phases and elements may have used any of our builds. Put on one zero, their energies agreed within 0.13 meV per atom in nine of ten, but about one magnetic run in fifty ended in another state."}, "notes": ["The moments are spins alone, and a site's is that within a sphere whose radius is about 0.4 of its atom's shortest bond.", "A label such as O1 counts that element's sites, in the structure's order.", "r²SCAN leaves the 4f electron of trivalent Ce at the Fermi level, which can make an insulator a metal. A partly filled 4f shell has several states in r²SCAN, and a calculation can end in one that is up to 0.1 eV per atom above the lowest.", "Without a U, r²SCAN can turn an insulating oxide or halide with moments into a metal.", "r²SCAN can give a metal moments that are too large, or that the real one lacks, and can choose the wrong order."], "caution": "Some of these results are doubtful; see the notes after them.", "values": {"magnetic_order": "ferromagnetic", "kind_of_order_is_decided_in_this_method": true, "net_moment_μB_per_formula_unit": 1.0, "magnetisation_T": 0.074, "site_moments_μB": {"O1": 0.16, "O2": 0.17}, "spin_polarisation_at_fermi_level_percent": -99, "whole_band_gap_of_the_insulating_spin_eV": 2.91, "list_of_orders": [{"order": "parallel spins", "energy_meV_per_magnetic_atom": 0}, {"order": "no moments", "energy_meV_per_magnetic_atom": 7.3}]}, "structure": {"cell": {"a": 6.04, "c": 8.622}, "sites": [["Ba", "4d", 0, 0.5, 0.25], ["Ce", "2a", 0, 0, 0], ["Sc", "2b", 0, 0, 0.5], ["O", "4e", 0, 0, 0.2562], ["O", "8h", 0.2189, 0.2946, 0]], "relaxed_in": "r²SCAN", "starting_structure": "a calculated one from the Alexandria database"}, "ground_state": {"method": "r²SCAN", "program": "dft", "energy_above_hull_meV_per_atom": 72}, "notes_on_the_results": {"notes": ["By their coarse meshes of k-points, the list's energies can be several meV off.", "The polarisation is averaged over about 0.1 eV, and is negative since it favours the minority spin.", "This is the lowest state found from 16 collinear starts. The list's distances and energies, per O, are from rougher runs with fewer k-points, on the structure relaxed from parallel spins. With the full k-points, and relaxed only where that promised a gain, the best other state lies 7.9 meV per O higher.", "It is a half-metal, with its gap in the majority spin."]}}